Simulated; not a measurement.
{"formula": "Pb3(B3O7)(NO3)", "space_group": "Pnma", "property": "the gap and the moments in a hybrid functional", "method": {"name": "a hybrid functional, starting from the crystal as relaxed in r²SCAN", "program": "dft", "settings": {"hybrid": "PBE0"}, "run_in": "PBE0", "as_run": ["The DFT code calculated the crystal as relaxed in r²SCAN, with no atom moved, in PBE0, which has 25% exact exchange at every range, with the rest of exchange and correlation from PBE."], "in_general": "Bands and any moments are made self-consistent in the hybrid from the ground state's magnetic order, with atoms held and without spin–orbit coupling. The less a crystal screens, the more exact exchange it needs. In our tests against 125 nonmagnetic solids' measured gaps, HSE06 was mostly nearer where PBE0 gave under 5 eV, which averaged 0.5 too wide. PBE0 was nearer above. Beyond 6.5 eV both fell short. The DFT code gives the levels and the moments, and our own scripts find the band edges among them.", "caveats": ["Spin–orbit coupling, which is left out, may narrow this gap. In our tests on 186 insulators with lead, pooled over methods from PBE and r²SCAN to hybrids and G₀W₀, it took 0.3 eV off the gap in the median, and up to 1.4."]}, "notes": ["The DFT code calculated the crystal as relaxed in r²SCAN, with no atom moved, in PBE0, which has 25% exact exchange at every range, with the rest of exchange and correlation from PBE."], "values": {"band_gap_by_PBE0_in_eV": 5.23}, "structure": {"cell": {"a": 10.392, "b": 7.987, "c": 11.162}, "sites": [["Pb", "4c", 0.2248, 0.25, 0.0387], ["Pb", "8d", 0.0802, 0.5206, 0.768], ["B", "4c", 0.1581, 0.25, 0.3046], ["B", "8d", 0.1243, 0.0982, 0.4969], ["N", "4c", 0.3863, 0.25, 0.5866], ["O", "4c", 0.0512, 0.25, 0.218], ["O", "4c", 0.1055, 0.25, 0.5559], ["O", "4c", 0.2801, 0.25, 0.2377], ["O", "4c", 0.3712, 0.25, 0.6977], ["O", "8d", 0.1038, 0.6137, 0.0308], ["O", "8d", 0.1216, 0.5448, 0.5628], ["O", "8d", 0.1519, 0.0958, 0.3772]], "relaxed_in": "r²SCAN", "starting_structure": "a measured one from the Crystallography Open Database"}, "notes_on_the_results": {"notes": ["Band gap (PBE0): 5.23 eV, direct, at Γ. The conduction bands are as low at the zone-boundary point k = (0.5, 0, 0.5), to within 0.01 eV. The nitrate ion also absorbs light near 4.1 eV, by an excitation within the ion, which a band gap leaves out (in water at 303 nm: Holliman et al., 2017, Sci. Rep. 7, 11105). Spin–orbit coupling, which is left out, may narrow this gap. In our tests on 186 insulators with lead, pooled over methods from PBE and r²SCAN to hybrids and G₀W₀, it took 0.3 eV off the gap in the median, and up to 1.4. r²SCAN's own gap is 3.52 eV, and its least direct gap is 3.56 eV. Here k is in the reciprocal axes of the conventional cell."]}, "run_times": {"this_calculation": ["PBE0 single point with band energies (68 atoms, 8 k-points, bands at 4 k-points): 95 s on 32 vCPUs (Intel Xeon)."]}}